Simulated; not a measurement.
{"formula": "Pd2SnO6", "space_group": "C2/m", "property": "relaxed structure and formation energy", "method": {"name": "r²SCAN+rVV10", "program": "dft", "known_error": "On layered crystals in our tests, it missed measured formation enthalpies by 0.08 eV per atom and volumes by 1.9% on average. Its competing phases and elements may have used any of our builds. Put on one zero, their energies agreed within 0.13 meV per atom in nine of ten, but about one magnetic run in fifty ended in another state."}, "notes": ["A learned potential took the relaxation's first steps, and DFT finished it. No distortion of lower symmetry was looked for, except any that an order of spins or orbitals brings, so the crystal may be unstable against one.", "The values with spin–orbit coupling rest on a further run, with no atom moved. All the others leave it out.", "The hull is built from a list of measured and predicted phases of these elements, in the same method. Most of those were relaxed by a learned potential and then loosely by DFT, which in a few left the potential's cell as it was.", "In our tests the cohesive energies of 22 transition metals missed by 0.4 eV per atom on average, and a compound carries its elements' errors in proportion.", "A label such as O1 counts that element's sites, in the structure's order.", "The formation energy is relative to fcc Pd (ferromagnetic in r²SCAN+rVV10, unlike the real metal; the moments lower that metal by about 10 meV per Pd atom), grey Sn and O₂ molecules.", "Our list of phases has no other structure of this formula, so none was compared.", "The gap of an oxide of Zn, Cd, In or tetravalent Sn in r²SCAN+rVV10 is often half the real one."], "structure": {"cell": {"a": 12.236, "b": 3.11, "c": 5.572, "beta": 93.13}, "sites": [["Pd", "4i", 0.3326, 0, 0.6604], ["Sn", "2a", 0, 0, 0], ["O", "4i", 0.1678, 0, 0.1101], ["O", "4i", 0.1716, 0, 0.5725], ["O", "4i", 0.4937, 0, 0.7544]], "relaxed_in": "r²SCAN+rVV10", "before_relaxation": {"source": "a calculated one from the Alexandria database", "space_group": "C2/m", "cell": {"a": 13.205, "b": 3.155, "c": 6.147, "beta": 100.5}, "sites": [["Pd", "4i", 0.3324, 0, 0.6622], ["Sn", "2a", 0, 0, 0], ["O", "4i", 0.1625, 0, 0.1236], ["O", "4i", 0.177, 0, 0.5547], ["O", "4i", 0.4886, 0, 0.7692]]}}, "values": {"formation_energy_eV_per_atom": -0.886, "energy_above_hull_meV_per_atom": 102, "cohesive_energy_eV_per_atom": 4.16, "band_gap_eV": 1.52, "gap_is_direct": false, "least_direct_gap_eV": 1.81, "density_g_per_cm3": 6.71, "volume_Å3_per_atom": 11.76, "magnetic_order": "none", "formation_energy_with_spin_orbit_eV_per_atom": -0.887, "band_gap_with_spin_orbit_eV": 1.53, "least_direct_gap_with_spin_orbit_eV": 1.81, "dimensions_of_bonding": 2, "is_polar": false, "nearest_neighbours_Å": {"Pd–O": 2.0, "Sn–O": 2.07}, "neighbours": {"Pd": "6 O (1 at 2.00, 3 at 2.01 and 2 at 2.02 Å) [PdO₆ octahedron, angles 79 to 101°]", "Sn": "6 O (4 at 2.07 and 2 at 2.11 Å) [SnO₆ octahedron, angles 79 to 101°]", "O1": "2 Pd at 2.01 Å and 1 Sn at 2.11 Å", "O2": "3 Pd (1 at 2.00 and 2 at 2.02 Å)", "O3": "1 Pd at 2.01 Å and 2 Sn at 2.07 Å"}, "shortest_distances_of_other_pairs_Å": {"Pd–Pd": 3.05, "Sn–Sn": 3.11, "Pd–Sn": 3.13}, "lowest_mixture_of_other_formulas": [{"formula": "PdO2", "space_group": "Pnnm", "share_of_atoms": 0.667, "formation_energy_eV_per_atom": -0.506, "structure_is_by_analogy": true}, {"formula": "SnO2", "space_group": "P4_2/mnm", "share_of_atoms": 0.333, "formation_energy_eV_per_atom": -1.953, "structure_is_from": "the Materials Project"}], "energy_above_that_mixture_meV_per_atom": 102}, "notes_on_the_results": {"notes": ["Through its 6 O, Pd shares edges with 4 Pd and 2 Sn. Through its 6 O, Sn shares edges with 4 Pd and 2 Sn.", "The strongest bonds, judged by their lengths, form layers, and the shortest contact between those is O–O at 2.85 Å.", "No moments survive from a start with parallel spins.", "The band gap is indirect, from a point near k = (1, 0.12, 0) to a point near k = (0.03, 0.34, 0.49). The least direct gap lies at Γ. Here k is in the reciprocal axes of the conventional cell."]}, "run_times": {"relaxation_and_ground_state": ["The learned potential PET-MAD, first guess at the structure, which DFT may not use (9 atoms): 10 s on 4 vCPUs (AMD EPYC).", "r²SCAN+rVV10 single point, 2 runs (9 atoms): 7 s (60 k-points) and 10 s (80 k-points, spin-polarised) on 4 vCPUs (AMD EPYC).", "r²SCAN+rVV10 relaxation (9 atoms, 80 k-points, 8 steps): 17 s on 4 vCPUs (AMD EPYC).", "r²SCAN+rVV10 relaxation (9 atoms, 360 k-points, 2 steps): 8 s on 16 vCPUs (AMD EPYC).", "r²SCAN+rVV10 single point with band energies (9 atoms, 80 k-points, bands at 183 k-points): 6 s on 16 vCPUs (AMD EPYC).", "r²SCAN+rVV10 single point with band energies, 2 runs (9 atoms, 80 k-points): 8 s (bands at 34 k-points) and 8 s (bands at 15 k-points) on 4 vCPUs (AMD EPYC).", "r²SCAN+rVV10+SOC single point with band energies (9 atoms, 60 k-points, bands at 12 k-points): 7 s on 16 vCPUs (AMD EPYC).", "Together these used 9.6 vCPU-minutes."]}}